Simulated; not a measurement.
{"material": "ScCu₂Ga on 4H-SiC(000-1)", "family": "contacts to silicon carbide", "design": {"semiconductor": "4H-SiC", "face": "(000-1)", "contact": "ScCu2Ga"}, "name": "ScCu₂Ga on 4H-SiC(000-1)", "semiconductor": "4H-SiC", "semiconductor_face": "(000-1)", "contact": "ScCu2Ga", "contact_structure": "relaxed from COD 1524876", "contact_space_group": "Fm-3m", "spin": "none, so any magnetic order is left out", "terminating_element": null, "segregated_element": null, "method": "Periodic cells of alternating semiconductor and contact, each with two interfaces and its own orientation of the contact, which takes the strain. The learned potential PET-MAD chose each cell's endings and arrangement. Our DFT code then relaxed all but the semiconductor's middle in r²SCAN (PAW, 480 eV). The potential searched each cell twice, on slabs with 6 and with 12 Å of the contact, and the first structure was kept unless the second was over 0.02 J/m² lower by that potential. A barrier joins r²SCAN's Fermi level to the bulk's HSE06 band edges through the electrostatic potential in that middle, with spin–orbit coupling in the valence edge. It is the named face's, and the interface energy is the mean of that face's and the opposite one's. The interface energy is against the bulk semiconductor and the strained contact, whose strain energy is the learned potential's, at the chemical potentials given, which are in the middle of any range that is left free, and against the pure element for any added atoms. That with no reservoir has each cell at the potentials that favour it least, of those that the two crystals allow. A relaxation has settled once its forces are under 0.12 eV/Å and the next step promises under 0.03 eV, or once they are under 0.35 eV/Å and two steps have gained under 0.03 eV.", "check_against_measurements": {"summary": "This method failed its comparison with measurements on such contacts. Against 8 published barriers of cleanly laid or reacted contacts on bare 6H-SiC, it was 0.39 eV off (root mean square), and 0.18 eV too high on average. Seven more, on oxygen-covered 3C-SiC, were 0.71 eV too low. Over all 15, the difference between two contacts was 0.51 eV off, which is worse than the 0.41 eV of predicting none, and had the right sign in only 12 of 23 pairs that differ by 0.2 eV or more. Most compounds, and interface energies, are unchecked. The calculated gaps are 0.11 to 0.14 eV under the measured ones in Hara's thesis (Kyoto University). So these values are this method's, and aren't known to be a real contact's.", "properties": {}}, "notes": ["on this polar face the barrier is rough, as the potential's slope in the semiconductor's middle is followed in a straight line to the face", "every interface is clean and at 0 K; the search lets the outer 3 to 4 Å of each crystal mix, which for a reactive metal can take up most or all of the contact, as that may be only 11 Å thick", "the search is short and can miss the lowest arrangement, and the barriers have no image lowering or band bending", "the k-mesh is shifted to leave out the zone's centre, so states at a band's very edge aren't sampled; a negative barrier means that the Fermi level lies in the band, and its size is rough", "VASP supplied the band edges' small steps from the k-mesh to the true extrema, and the spin–orbit shift", "the search could add or remove outer atoms, so the element that meets the contact needn't be the one that usually ends this face"], "caution": "Some of these results are doubtful; see the notes after them.", "electron_barrier_eV": 1.17, "hole_barrier_eV": 1.97, "hse06_band_gap_eV": 3.14, "interface_energy_J_per_m2": 0.97, "interface_energy_with_no_reservoir_J_per_m2": 1.71, "values_are": "means over the cells", "cells_without_a_result": 0, "barrier_standard_error_eV": 0.19, "barrier_standard_error_is": "from the 0.27 eV by which such a contact's cells usually scatter", "chemical_potentials_against_the_elements_eV": {"Si": -0.36, "C": -0.36, "Sc": -0.55, "Cu": -0.27, "Ga": -0.55}, "cells": [{"contact_face": "(111)", "contact_strains_percent": [-6.2, -6.2], "area_angstrom2": 57.4, "formula": "C63Cu27Ga12Sc18Si63", "electron_barrier_eV": 1.04, "hole_barrier_eV": 2.09, "interface_energy_J_per_m2": 0.94, "rough_electron_barrier_at_the_opposite_face_eV": 1.07, "k_mesh": [4, 4, 1], "largest_force_eV_per_angstrom": 0.116, "relaxation_settled": true, "thickest_mixed_layer_angstrom": 0.0, "contact_atoms": 57, "contact_atoms_over_3.6_angstrom_from_the_semiconductors": 44, "structure_from_the_learned_potential": {"lattice_angstrom": [[6.152, 5.327, 0.0], [-7.689, 2.664, 0.0], [2.177, 2.367, 37.764]], "species": ["Ga", "Ga", "Ga", "Ga", "Cu", "Cu", "Cu", "Cu", "Sc", "Sc", "Sc", "Sc", "Cu", "Cu", "Cu", "Si", "Si", "Si", "Si", "Si", "Si", "Si", "C", "C", "C", "C", "C", "C", "C", "Si", "Si", "Si", "Si", "Si", "Si", "Si", "C", "C", "C", "C", "C", "C", "C", "Si", "Si", "Si", "Si", "Si", "Si", "Si", "C", "C", "C", "C", "C", "C", "C", "Si", "Si", "Si", "Si", "Si", "Si", "Si", "C", "C", "C", "C", "C", "C", "C", "Si", "Si", "Si", "Si", "Si", "Si", "Si", "C", "C", "C", "C", "C", "C", "C", "Si", "Si", "Si", "Si", "Si", "Si", "Si", "C", "C", "C", "C", "C", "C", "C", "Si", "Si", "Si", "Si", "Si", "Si", "Si", "C", "C", "C", "C", "C", "C", "C", "Si", "Si", "Si", "Si", "Si", "Si", "Si", "C", "C", "C", "C", "C", "C", "C", "Si", "Si", "Si", "Si", "Si", "Si", "Si", "C", "C", "C", "C", "C", "C", "C", "Sc", "Sc", "Sc", "Sc", "Sc", "Sc", "Cu", "Cu", "Cu", "Cu", "Cu", "Cu", "Cu", "Cu", "Ga", "Ga", "Ga", "Ga", "Sc", "Sc", "Sc", "Sc", "Cu", "Cu", "Cu", "Cu", "Ga", "Ga", "Ga", "Ga", "Cu", "Cu", "Cu", "Cu", "Sc", "Sc", "Sc", "Sc", "Cu", "Cu", "Cu", "Cu"], "cartesian_positions_angstrom": [[-6.024, 3.432, -15.786], [-3.047, 6.108, -15.085], [0.838, 4.795, -15.162], [-2.247, 2.031, -15.082], [-1.491, 4.312, -14.454], [-0.225, 0.38, -14.343], [2.322, 2.639, -14.22], [-4.788, 1.869, -14.204], [-3.322, 3.701, -12.679], [0.131, 3.42, -12.597], [-1.272, 6.317, -12.658], [-1.7, 0.885, -12.402], [-6.21, 3.557, -12.396], [1.636, 5.739, -12.304], [3.229, 3.669, -12.23], [-1.561, 2.703, -10.434], [0.066, 5.321, -10.409], [-4.679, 2.63, -10.422], [0.048, 0.048, -10.4], [-3.09, 5.406, -10.425], [1.611, 2.6, -10.382], [3.004, 5.289, -10.317], [-3.116, 3.585, -9.853], [0.032, 3.53, -9.832], [-1.559, 0.892, -9.832], [-1.507, 6.229, -9.836], [1.527, 6.23, -9.688], [3.071, 3.541, -9.68], [-6.142, 3.544, -9.68], [-3.091, 3.564, -7.912], [0.012, 3.548, -7.899], [-1.526, 6.223, -7.897], [-1.54, 0.898, -7.899], [1.53, 6.221, -7.824], [3.076, 3.549, -7.819], [-6.147, 3.549, -7.82], [-1.539, 4.438, -7.305], [-3.07, 1.792, -7.273], [4.625, 4.451, -7.272], [-0.009, 1.783, -7.265], [1.532, 4.438, -7.238], [-4.607, 4.437, -7.233], [-0.01, 7.1, -7.23], [-0.005, 1.782, -5.356], [1.535, 4.44, -5.343], [-4.609, 4.44, -5.34], [4.618, 4.444, -5.36], [-3.069, 1.782, -5.358], [-1.538, 4.442, -5.374], [-0.008, 7.101, -5.339], [-6.155, 3.555, -4.724], [3.08, 3.556, -4.725], [-3.071, 3.553, -4.727], [-1.546, 6.211, -4.726], [-1.537, 0.889, -4.728], [-0.006, 3.555, -4.728], [1.541, 6.22, -4.726], [-6.152, 3.552, -2.832], [3.076, 3.552, -2.832], [-3.076, 3.552, -2.832], [-1.538, 6.215, -2.832], [-1.538, 0.888, -2.832], [0.0, 3.552, -2.832], [1.538, 6.215, -2.832], [-4.614, 2.664, -2.209], [-3.076, 5.327, -2.209], [-1.538, 2.664, -2.209], [0.0, 5.327, -2.209], [0.0, 0.0, -2.209], [1.538, 2.664, -2.209], [3.076, 5.327, -2.209], [-4.614, 2.664, -0.315], [-3.076, 5.327, -0.315], [-1.538, 2.664, -0.315], [0.0, 5.327, -0.315], [0.0, 0.0, -0.315], [1.538, 2.664, -0.315], [3.076, 5.327, -0.315], [-6.152, 3.552, 0.315], [3.076, 3.552, 0.315], [-3.076, 3.552, 0.315], [-1.538, 6.215, 0.315], [-1.538, 0.888, 0.315], [0.0, 3.552, 0.315], [1.538, 6.215, 0.315], [-6.152, 3.552, 2.203], [3.076, 3.552, 2.203], [-3.076, 3.552, 2.203], [-1.538, 6.215, 2.203], [-1.538, 0.888, 2.203], [0.0, 3.552, 2.203], [1.538, 6.215, 2.203], [0.0, 1.776, 2.826], [1.538, 4.44, 2.826], [-4.614, 4.44, 2.826], [4.614, 4.44, 2.826], [-3.076, 1.776, 2.826], [-1.538, 4.44, 2.826], [0.0, 7.103, 2.826], [0.0, 1.774, 4.719], [1.536, 4.441, 4.719], [-4.612, 4.44, 4.719], [4.613, 4.441, 4.717], [-3.076, 1.776, 4.721], [-1.539, 4.438, 4.717], [0.002, 7.103, 4.717], [-6.15, 3.551, 5.356], [3.074, 3.553, 5.355], [-3.076, 3.551, 5.359], [-1.538, 6.215, 5.347], [-1.537, 0.887, 5.359], [-0.002, 3.55, 5.356], [1.537, 6.215, 5.359], [-1.538, 6.214, 7.219], [3.077, 3.559, 7.234], [-0.009, 3.547, 7.234], [-6.144, 3.544, 7.234], [1.535, 6.214, 7.24], [-3.076, 3.552, 7.24], [-1.536, 0.884, 7.24], [-3.074, 5.337, 7.854], [-1.528, 7.981, 7.856], [-0.012, 5.322, 7.856], [1.537, 2.662, 7.857], [-1.542, 2.66, 7.871], [3.076, 5.33, 7.871], [-4.611, 2.659, 7.873], [-7.66, 2.641, 9.74], [-3.075, 5.356, 9.738], [-0.027, 5.313, 9.741], [1.54, 2.661, 9.734], [-1.588, 2.649, 9.761], [3.091, 5.375, 9.764], [-4.578, 2.622, 9.768], [-1.496, 0.882, 10.405], [-3.093, 3.587, 10.404], [1.514, 6.179, 10.409], [3.084, 3.572, 10.419], [-0.023, 3.545, 10.418], [-6.135, 3.531, 10.421], [-1.538, 6.212, 10.48], [-0.028, 1.854, 11.978], [-4.666, 4.363, 11.999], [1.63, 4.424, 11.991], [4.656, 4.643, 12.143], [0.171, 6.956, 12.174], [-1.738, 4.368, 12.14], [-3.129, 1.79, 13.609], [-7.006, 3.104, 14.005], [-3.841, 5.742, 14.01], [0.004, 4.505, 13.996], [-1.563, 6.219, 14.441], [-0.918, 2.266, 14.556], [-4.632, 3.446, 14.612], [2.358, 4.977, 14.602], [1.51, 2.671, 14.564], [4.642, 5.322, 15.152], [-2.368, 4.062, 15.151], [0.692, 6.623, 15.212], [0.051, 4.267, 16.659], [-4.043, 5.774, 16.699], [-3.077, 1.789, 16.596], [-6.892, 3.292, 16.68], [4.596, 5.314, 17.946], [0.717, 6.653, 17.901], [1.521, 2.674, 18.174], [-2.364, 4.038, 17.944], [2.291, 4.896, 18.752], [-1.588, 6.226, 18.732], [-0.822, 2.223, 18.696], [-4.643, 3.563, 18.8], [-0.046, 4.468, 19.322], [-3.865, 5.786, 19.477], [-3.13, 1.786, 19.281], [-6.954, 3.093, 19.382], [-2.219, 3.854, 20.748], [1.273, 2.664, 20.818], [0.76, 6.627, 20.673], [4.59, 5.541, 20.765], [2.264, 4.918, 22.376], [-1.554, 6.212, 22.205], [-0.902, 2.18, 23.294], [-4.691, 3.564, 22.146]]}, "structure_relaxed_in_r2scan": {"lattice_angstrom": [[6.152, 5.327, 0.0], [-7.689, 2.664, 0.0], [2.162, 2.293, 37.817]], "species": ["Ga", "Ga", "Ga", "Ga", "Cu", "Cu", "Cu", "Cu", "Sc", "Sc", "Sc", "Sc", "Cu", "Cu", "Cu", "Si", "Si", "Si", "Si", "Si", "Si", "Si", "C", "C", "C", "C", "C", "C", "C", "Si", "Si", "Si", "Si", "Si", "Si", "Si", "C", "C", "C", "C", "C", "C", "C", "Si", "Si", "Si", "Si", "Si", "Si", "Si", "C", "C", "C", "C", "C", "C", "C", "Si", "Si", "Si", "Si", "Si", "Si", "Si", "C", "C", "C", "C", "C", "C", "C", "Si", "Si", "Si", "Si", "Si", "Si", "Si", "C", "C", "C", "C", "C", "C", "C", "Si", "Si", "Si", "Si", "Si", "Si", "Si", "C", "C", "C", "C", "C", "C", "C", "Si", "Si", "Si", "Si", "Si", "Si", "Si", "C", "C", "C", "C", "C", "C", "C", "Si", "Si", "Si", "Si", "Si", "Si", "Si", "C", "C", "C", "C", "C", "C", "C", "Si", "Si", "Si", "Si", "Si", "Si", "Si", "C", "C", "C", "C", "C", "C", "C", "Sc", "Sc", "Sc", "Sc", "Sc", "Sc", "Cu", "Cu", "Cu", "Cu", "Cu", "Cu", "Cu", "Cu", "Ga", "Ga", "Ga", "Ga", "Sc", "Sc", "Sc", "Sc", "Cu", "Cu", "Cu", "Cu", "Ga", "Ga", "Ga", "Ga", "Cu", "Cu", "Cu", "Cu", "Sc", "Sc", "Sc", "Sc", "Cu", "Cu", "Cu", "Cu"], "cartesian_positions_angstrom": [[-6.003, 3.512, -15.772], [-3.01, 6.17, -15.092], [0.832, 4.89, -15.074], [-2.217, 2.136, -15.024], [-1.479, 4.391, -14.467], [-0.213, 0.412, -14.357], [2.368, 2.771, -14.302], [-4.762, 1.926, -14.267], [-3.325, 3.735, -12.704], [0.13, 3.44, -12.596], [-1.256, 6.339, -12.646], [-1.691, 0.831, -12.407], [-6.209, 3.666, -12.474], [1.664, 5.72, -12.406], [3.247, 3.677, -12.277], [-1.563, 2.699, -10.449], [0.069, 5.32, -10.425], [-4.675, 2.623, -10.422], [0.033, 0.028, -10.393], [-3.077, 5.399, -10.439], [1.606, 2.58, -10.387], [2.997, 5.272, -10.34], [-3.113, 3.578, -9.843], [0.029, 3.526, -9.834], [-1.567, 0.887, -9.824], [-1.504, 6.219, -9.81], [1.53, 6.221, -9.677], [3.071, 3.525, -9.671], [-6.146, 3.524, -9.674], [-3.093, 3.555, -7.91], [0.01, 3.542, -7.906], [-1.528, 6.214, -7.897], [-1.546, 0.885, -7.905], [1.532, 6.216, -7.825], [3.072, 3.538, -7.822], [-6.15, 3.54, -7.821], [-1.539, 4.431, -7.293], [-3.07, 1.782, -7.259], [4.622, 4.439, -7.261], [-0.011, 1.774, -7.262], [1.529, 4.432, -7.233], [-4.61, 4.427, -7.223], [-0.009, 7.093, -7.221], [-0.007, 1.777, -5.357], [1.532, 4.434, -5.344], [-4.609, 4.432, -5.339], [4.618, 4.44, -5.358], [-3.071, 1.778, -5.357], [-1.54, 4.435, -5.37], [-0.007, 7.098, -5.339], [-6.156, 3.551, -4.72], [3.077, 3.55, -4.723], [-3.071, 3.549, -4.721], [-1.542, 6.208, -4.723], [-1.538, 0.886, -4.724], [-0.006, 3.55, -4.724], [1.54, 6.215, -4.722], [-6.152, 3.552, -2.832], [3.076, 3.552, -2.832], [-3.076, 3.552, -2.832], [-1.538, 6.215, -2.832], [-1.538, 0.888, -2.832], [0.0, 3.552, -2.832], [1.538, 6.215, -2.832], [-4.614, 2.664, -2.209], [-3.076, 5.327, -2.209], [-1.538, 2.664, -2.209], [0.0, 5.327, -2.209], [0.0, 0.0, -2.209], [1.538, 2.664, -2.209], [3.076, 5.327, -2.209], [-4.614, 2.664, -0.315], [-3.076, 5.327, -0.315], [-1.538, 2.664, -0.315], [0.0, 5.327, -0.315], [0.0, 0.0, -0.315], [1.538, 2.664, -0.315], [3.076, 5.327, -0.315], [-6.152, 3.552, 0.315], [3.076, 3.552, 0.315], [-3.076, 3.552, 0.315], [-1.538, 6.215, 0.315], [-1.538, 0.888, 0.315], [0.0, 3.552, 0.315], [1.538, 6.215, 0.315], [-6.152, 3.552, 2.203], [3.076, 3.552, 2.203], [-3.076, 3.552, 2.203], [-1.538, 6.215, 2.203], [-1.538, 0.888, 2.203], [0.0, 3.552, 2.203], [1.538, 6.215, 2.203], [0.0, 1.776, 2.826], [1.538, 4.44, 2.826], [-4.614, 4.44, 2.826], [4.614, 4.44, 2.826], [-3.076, 1.776, 2.826], [-1.538, 4.44, 2.826], [0.0, 7.103, 2.826], [0.0, 1.775, 4.72], [1.537, 4.439, 4.72], [-4.614, 4.44, 4.72], [4.612, 4.44, 4.718], [-3.076, 1.776, 4.722], [-1.538, 4.438, 4.719], [0.001, 7.104, 4.719], [-6.151, 3.552, 5.354], [3.074, 3.552, 5.353], [-3.076, 3.553, 5.354], [-1.538, 6.216, 5.344], [-1.537, 0.887, 5.354], [-0.0, 3.55, 5.354], [1.537, 6.214, 5.354], [-1.538, 6.215, 7.224], [3.075, 3.558, 7.241], [-0.006, 3.548, 7.242], [-6.146, 3.548, 7.242], [1.536, 6.215, 7.242], [-3.076, 3.553, 7.242], [-1.536, 0.886, 7.242], [-3.073, 5.339, 7.854], [-1.53, 7.983, 7.857], [-0.012, 5.324, 7.855], [1.538, 2.663, 7.867], [-1.541, 2.661, 7.863], [3.076, 5.331, 7.865], [-4.611, 2.661, 7.866], [-7.669, 2.646, 9.748], [-3.074, 5.351, 9.742], [-0.019, 5.318, 9.745], [1.542, 2.664, 9.757], [-1.58, 2.656, 9.756], [3.092, 5.366, 9.759], [-4.583, 2.628, 9.761], [-1.506, 0.886, 10.396], [-3.088, 3.582, 10.389], [1.521, 6.186, 10.396], [3.089, 3.573, 10.41], [-0.024, 3.551, 10.407], [-6.135, 3.529, 10.412], [-1.54, 6.213, 10.469], [-0.021, 1.835, 11.976], [-4.645, 4.374, 11.996], [1.618, 4.429, 11.992], [4.652, 4.648, 12.163], [0.16, 6.97, 12.165], [-1.717, 4.387, 12.124], [-3.126, 1.785, 13.707], [-7.014, 3.089, 14.007], [-3.832, 5.742, 14.014], [0.0, 4.512, 13.991], [-1.57, 6.211, 14.455], [-0.904, 2.27, 14.556], [-4.649, 3.454, 14.617], [2.359, 4.958, 14.605], [1.51, 2.672, 14.45], [4.65, 5.318, 15.19], [-2.373, 4.058, 15.169], [0.69, 6.617, 15.21], [0.074, 4.248, 16.651], [-4.06, 5.76, 16.72], [-3.084, 1.79, 16.616], [-6.86, 3.348, 16.692], [4.609, 5.309, 17.941], [0.699, 6.666, 17.924], [1.53, 2.686, 18.26], [-2.371, 4.032, 17.976], [2.305, 4.904, 18.759], [-1.599, 6.225, 18.812], [-0.817, 2.219, 18.72], [-4.643, 3.577, 18.917], [-0.036, 4.465, 19.289], [-3.862, 5.795, 19.517], [-3.123, 1.794, 19.258], [-6.955, 3.09, 19.399], [-2.173, 3.813, 20.806], [1.214, 2.669, 20.909], [0.769, 6.584, 20.694], [4.566, 5.588, 20.796], [2.279, 4.912, 22.47], [-1.552, 6.215, 22.212], [-0.874, 2.202, 23.209], [-4.689, 3.561, 22.08]]}}, {"contact_face": "(111)", "contact_strains_percent": [6.4, 6.4], "area_angstrom2": 73.7, "formula": "C81Cu26Ga12Sc18Si82", "electron_barrier_eV": 1.29, "hole_barrier_eV": 1.85, "interface_energy_J_per_m2": 1.0, "rough_electron_barrier_at_the_opposite_face_eV": 1.28, "k_mesh": [4, 4, 1], "largest_force_eV_per_angstrom": 0.054, "relaxation_settled": true, "thickest_mixed_layer_angstrom": 0.8, "contact_atoms": 56, "contact_atoms_over_3.6_angstrom_from_the_semiconductors": 34, "structure_from_the_learned_potential": {"lattice_angstrom": [[9.227, 0.0, 0.0], [4.614, 7.991, 0.0], [-3.097, 2.743, 34.957]], "species": ["Ga", "Ga", "Ga", "Ga", "Cu", "Cu", "Si", "Sc", "Cu", "Sc", "Sc", "Sc", "Cu", "Cu", "Cu", "Si", "Si", "Si", "Si", "Si", "Si", "Si", "Si", "Si", "C", "C", "C", "C", "C", "C", "C", "C", "C", "Si", "Si", "Si", "Si", "Si", "Si", "Si", "Si", "Si", "C", "C", "C", "C", "C", "C", "C", "C", "C", "Si", "Si", "Si", "Si", "Si", "Si", "Si", "Si", "Si", "C", "C", "C", "C", "C", "C", "C", "C", "C", "Si", "Si", "Si", "Si", "Si", "Si", "Si", "Si", "Si", "C", "C", "C", "C", "C", "C", "C", "C", "C", "Si", "Si", "Si", "Si", "Si", "Si", "Si", "Si", "Si", "C", "C", "C", "C", "C", "C", "C", "C", "C", "Si", "Si", "Si", "Si", "Si", "Si", "Si", "Si", "Si", "C", "C", "C", "C", "C", "C", "C", "C", "C", "Si", "Si", "Si", "Si", "Si", "Si", "Si", "Si", "Si", "C", "C", "C", "C", "C", "C", "C", "C", "C", "Si", "Si", "Si", "Si", "Si", "Si", "Si", "Si", "Si", "C", "C", "C", "C", "C", "C", "C", "C", "C", "Si", "Si", "Si", "Si", "Si", "Si", "Si", "Si", "Si", "C", "C", "C", "C", "C", "C", "C", "C", "C", "Sc", "Sc", "Sc", "Sc", "Sc", "Sc", "Cu", "Cu", "Cu", "Cu", "Ga", "Ga", "Cu", "Ga", "Ga", "Cu", "Cu", "Cu", "Sc", "Sc", "Sc", "Sc", "Cu", "Cu", "Cu", "Cu", "Ga", "Ga", "Ga", "Ga", "Cu", "Cu", "Cu", "Cu", "Sc", "Sc", "Sc", "Sc", "Cu", "Cu", "Cu", "Cu"], "cartesian_positions_angstrom": [[6.598, 2.641, -14.473], [2.614, 2.208, -14.583], [9.584, 6.714, -14.394], [4.709, 6.407, -14.374], [10.371, 2.514, -12.75], [5.857, 3.504, -12.194], [9.865, 4.799, -12.711], [7.342, 5.87, -12.865], [8.126, 3.298, -12.762], [7.938, 0.778, -12.624], [4.516, 0.948, -12.676], [3.351, 4.041, -12.719], [11.375, 6.534, -12.498], [1.618, 0.222, -12.562], [4.685, 6.271, -11.973], [4.633, 2.699, -10.398], [10.789, 7.96, -10.464], [7.733, 2.722, -10.426], [10.735, 2.657, -10.468], [2.989, -0.021, -10.486], [9.252, 5.295, -10.391], [6.106, 5.257, -10.331], [12.275, 5.445, -10.332], [4.701, 8.01, -10.335], [4.589, 0.883, -9.9], [7.671, 6.186, -9.853], [7.717, 0.909, -9.862], [3.058, 3.596, -9.855], [9.258, 3.549, -9.728], [6.178, 3.514, -9.708], [10.714, 6.242, -9.706], [4.63, 6.235, -9.678], [1.563, 0.924, -9.702], [4.617, 0.878, -7.932], [7.703, 0.89, -7.915], [3.072, 3.563, -7.902], [7.684, 6.206, -7.902], [6.163, 3.538, -7.839], [9.242, 3.549, -7.862], [10.766, 6.222, -7.836], [1.553, 0.902, -7.836], [4.621, 6.219, -7.816], [6.156, 1.75, -7.273], [9.214, 7.106, -7.286], [3.104, 1.789, -7.277], [7.707, 4.44, -7.258], [4.609, 4.426, -7.255], [12.305, 7.12, -7.254], [10.774, 4.437, -7.249], [9.223, 1.779, -7.25], [6.169, 7.107, -7.248], [6.15, 1.761, -5.36], [7.695, 4.441, -5.352], [9.218, 7.105, -5.366], [9.214, 1.773, -5.348], [10.766, 4.442, -5.344], [12.299, 7.112, -5.354], [3.085, 1.787, -5.366], [4.611, 4.433, -5.349], [6.163, 7.1, -5.342], [7.684, 0.883, -4.717], [9.23, 3.549, -4.728], [10.761, 6.223, -4.732], [1.541, 0.895, -4.733], [3.072, 3.554, -4.718], [4.608, 6.216, -4.724], [4.609, 0.884, -4.732], [6.158, 3.544, -4.735], [7.698, 6.21, -4.718], [7.69, 0.888, -2.832], [9.227, 3.552, -2.832], [10.765, 6.215, -2.832], [1.538, 0.888, -2.832], [3.076, 3.552, -2.832], [4.614, 6.215, -2.832], [4.614, 0.888, -2.832], [6.152, 3.552, -2.832], [7.69, 6.215, -2.832], [0.0, 0.0, -2.209], [1.538, 2.664, -2.209], [3.076, 5.327, -2.209], [3.076, 0.0, -2.209], [4.614, 2.664, -2.209], [6.152, 5.327, -2.209], [6.152, 0.0, -2.209], [7.69, 2.664, -2.209], [9.227, 5.327, -2.209], [0.0, 0.0, -0.315], [1.538, 2.664, -0.315], [3.076, 5.327, -0.315], [3.076, 0.0, -0.315], [4.614, 2.664, -0.315], [6.152, 5.327, -0.315], [6.152, 0.0, -0.315], [7.69, 2.664, -0.315], [9.227, 5.327, -0.315], [7.69, 0.888, 0.315], [9.227, 3.552, 0.315], [10.765, 6.215, 0.315], [1.538, 0.888, 0.315], [3.076, 3.552, 0.315], [4.614, 6.215, 0.315], [4.614, 0.888, 0.315], [6.152, 3.552, 0.315], [7.69, 6.215, 0.315], [7.69, 0.888, 2.203], [9.227, 3.552, 2.203], [10.765, 6.215, 2.203], [1.538, 0.888, 2.203], [3.076, 3.552, 2.203], [4.614, 6.215, 2.203], [4.614, 0.888, 2.203], [6.152, 3.552, 2.203], [7.69, 6.215, 2.203], [6.152, 1.776, 2.826], [7.69, 4.44, 2.826], [9.227, 7.103, 2.826], [9.227, 1.776, 2.826], [10.765, 4.44, 2.826], [12.303, 7.103, 2.826], [3.076, 1.776, 2.826], [4.614, 4.44, 2.826], [6.152, 7.103, 2.826], [6.142, 1.777, 4.726], [7.683, 4.438, 4.727], [9.221, 7.102, 4.724], [9.235, 1.77, 4.724], [10.77, 4.438, 4.724], [12.304, 7.097, 4.723], [3.072, 1.773, 4.719], [4.608, 4.436, 4.722], [6.153, 7.104, 4.721], [7.689, 0.886, 5.346], [9.23, 3.551, 5.351], [10.759, 6.214, 5.357], [1.546, 0.882, 5.368], [3.078, 3.542, 5.359], [4.621, 6.212, 5.353], [4.602, 0.885, 5.364], [6.141, 3.554, 5.366], [7.683, 6.216, 5.37], [7.69, 0.886, 7.221], [4.617, 6.211, 7.23], [10.763, 6.222, 7.237], [3.076, 3.547, 7.243], [9.236, 3.54, 7.233], [6.138, 3.536, 7.245], [1.548, 0.883, 7.248], [7.682, 6.211, 7.252], [4.612, 0.888, 7.245], [12.306, 5.332, 7.84], [9.233, -0.001, 7.871], [7.687, 2.658, 7.834], [10.768, 2.65, 7.878], [9.218, 5.323, 7.862], [6.146, 5.316, 7.892], [6.15, 0.015, 7.867], [4.609, 2.65, 7.892], [7.698, 7.982, 7.897], [12.272, 5.356, 9.711], [13.821, 7.98, 9.757], [7.688, 2.649, 9.703], [1.582, 2.708, 9.77], [6.101, 5.287, 9.789], [9.269, 5.282, 9.756], [10.798, 7.984, 9.747], [4.586, 2.686, 9.808], [3.085, 0.012, 9.798], [3.076, 3.604, 10.385], [4.569, 6.209, 10.461], [9.21, 3.52, 10.389], [1.552, 0.884, 10.466], [10.769, 6.227, 10.398], [6.166, 3.507, 10.433], [7.702, 0.908, 10.437], [4.643, 0.877, 10.485], [7.676, 6.209, 10.461], [5.969, 7.052, 12.121], [9.413, 1.889, 11.987], [7.666, 4.432, 11.934], [9.344, 6.995, 12.006], [6.118, 1.787, 12.095], [3.428, 4.635, 12.341], [12.371, 7.414, 11.996], [3.05, 1.347, 12.293], [5.942, 4.103, 13.835], [9.961, 4.763, 13.452], [11.34, 6.85, 14.097], [4.182, 2.558, 14.033], [-0.484, 0.369, 14.28], [7.42, 6.234, 14.24], [8.445, 3.009, 14.168], [4.447, 0.12, 14.453], [11.687, 4.048, 14.955], [7.245, 4.352, 15.856], [6.504, 1.616, 15.506], [9.643, 5.586, 15.975], [1.961, 1.192, 15.133], [4.668, 5.8, 15.456], [7.093, 6.73, 16.755], [4.162, 2.897, 16.482], [11.73, 7.202, 16.59], [8.913, 2.593, 16.516], [9.277, 0.159, 17.143], [11.061, 3.367, 17.298], [4.362, 0.372, 17.097], [5.853, 4.155, 17.752], [6.461, 1.324, 18.137], [8.192, 4.753, 18.08], [2.163, 0.933, 18.128], [3.45, 5.206, 17.934], [4.081, 2.655, 19.231], [6.154, 6.486, 19.566], [8.778, 2.33, 19.211], [10.498, 6.602, 18.933], [8.232, -0.306, 19.401], [10.936, 3.984, 19.643], [3.854, 0.009, 19.958], [6.538, 3.753, 20.153]]}, "structure_relaxed_in_r2scan": {"lattice_angstrom": [[9.227, 0.0, 0.0], [4.614, 7.991, 0.0], [-3.17, 2.782, 35.086]], "species": ["Ga", "Ga", "Ga", "Ga", "Cu", "Cu", "Si", "Sc", "Cu", "Sc", "Sc", "Sc", "Cu", "Cu", "Cu", "Si", "Si", "Si", "Si", "Si", "Si", "Si", "Si", "Si", "C", "C", "C", "C", "C", "C", "C", "C", "C", "Si", "Si", "Si", "Si", "Si", "Si", "Si", "Si", "Si", "C", "C", "C", "C", "C", "C", "C", "C", "C", "Si", "Si", "Si", "Si", "Si", "Si", "Si", "Si", "Si", "C", "C", "C", "C", "C", "C", "C", "C", "C", "Si", "Si", "Si", "Si", "Si", "Si", "Si", "Si", "Si", "C", "C", "C", "C", "C", "C", "C", "C", "C", "Si", "Si", "Si", "Si", "Si", "Si", "Si", "Si", "Si", "C", "C", "C", "C", "C", "C", "C", "C", "C", "Si", "Si", "Si", "Si", "Si", "Si", "Si", "Si", "Si", "C", "C", "C", "C", "C", "C", "C", "C", "C", "Si", "Si", "Si", "Si", "Si", "Si", "Si", "Si", "Si", "C", "C", "C", "C", "C", "C", "C", "C", "C", "Si", "Si", "Si", "Si", "Si", "Si", "Si", "Si", "Si", "C", "C", "C", "C", "C", "C", "C", "C", "C", "Si", "Si", "Si", "Si", "Si", "Si", "Si", "Si", "Si", "C", "C", "C", "C", "C", "C", "C", "C", "C", "Sc", "Sc", "Sc", "Sc", "Sc", "Sc", "Cu", "Cu", "Cu", "Cu", "Ga", "Ga", "Cu", "Ga", "Ga", "Cu", "Cu", "Cu", "Sc", "Sc", "Sc", "Sc", "Cu", "Cu", "Cu", "Cu", "Ga", "Ga", "Ga", "Ga", "Cu", "Cu", "Cu", "Cu", "Sc", "Sc", "Sc", "Sc", "Cu", "Cu", "Cu", "Cu"], "cartesian_positions_angstrom": [[6.549, 2.643, -14.476], [2.5, 1.958, -14.491], [9.362, 6.66, -14.6], [4.145, 6.326, -14.255], [10.122, 2.532, -12.744], [5.515, 3.659, -12.438], [9.554, 4.95, -12.743], [6.873, 5.748, -13.552], [7.88, 3.382, -12.641], [7.982, 0.807, -12.585], [4.58, 0.862, -12.692], [3.009, 3.979, -12.627], [11.246, 6.617, -12.769], [1.718, 0.248, -12.508], [4.642, 6.213, -11.985], [4.646, 2.717, -10.441], [10.797, 7.946, -10.479], [7.73, 2.714, -10.419], [10.73, 2.638, -10.436], [3.009, -0.04, -10.475], [9.245, 5.298, -10.384], [6.168, 5.256, -10.414], [12.292, 5.423, -10.321], [4.723, 7.972, -10.334], [4.611, 0.882, -9.913], [7.693, 6.19, -9.793], [7.73, 0.88, -9.856], [3.066, 3.582, -9.839], [9.252, 3.552, -9.699], [6.175, 3.524, -9.698], [10.744, 6.235, -9.709], [4.654, 6.205, -9.673], [1.581, 0.9, -9.691], [4.617, 0.885, -7.943], [7.711, 0.884, -7.914], [3.076, 3.57, -7.901], [7.691, 6.205, -7.888], [6.165, 3.546, -7.846], [9.241, 3.555, -7.848], [10.764, 6.228, -7.846], [1.558, 0.891, -7.839], [4.636, 6.212, -7.819], [6.16, 1.754, -7.28], [9.22, 7.116, -7.263], [3.102, 1.791, -7.271], [7.699, 4.441, -7.229], [4.617, 4.43, -7.236], [12.314, 7.112, -7.246], [10.779, 4.447, -7.235], [9.234, 1.772, -7.243], [6.173, 7.104, -7.225], [6.156, 1.765, -5.368], [7.695, 4.442, -5.346], [9.225, 7.111, -5.361], [9.229, 1.774, -5.352], [10.775, 4.441, -5.348], [12.308, 7.11, -5.351], [3.091, 1.782, -5.362], [4.614, 4.434, -5.347], [6.164, 7.102, -5.342], [7.692, 0.89, -4.718], [9.234, 3.551, -4.719], [10.766, 6.221, -4.725], [1.547, 0.892, -4.725], [3.079, 3.551, -4.715], [4.618, 6.215, -4.72], [4.618, 0.89, -4.724], [6.155, 3.545, -4.725], [7.697, 6.216, -4.714], [7.69, 0.888, -2.832], [9.227, 3.552, -2.832], [10.765, 6.215, -2.832], [1.538, 0.888, -2.832], [3.076, 3.552, -2.832], [4.614, 6.215, -2.832], [4.614, 0.888, -2.832], [6.152, 3.552, -2.832], [7.69, 6.215, -2.832], [0.0, 0.0, -2.209], [1.538, 2.664, -2.209], [3.076, 5.327, -2.209], [3.076, 0.0, -2.209], [4.614, 2.664, -2.209], [6.152, 5.327, -2.209], [6.152, 0.0, -2.209], [7.69, 2.664, -2.209], [9.227, 5.327, -2.209], [0.0, 0.0, -0.315], [1.538, 2.664, -0.315], [3.076, 5.327, -0.315], [3.076, 0.0, -0.315], [4.614, 2.664, -0.315], [6.152, 5.327, -0.315], [6.152, 0.0, -0.315], [7.69, 2.664, -0.315], [9.227, 5.327, -0.315], [7.69, 0.888, 0.315], [9.227, 3.552, 0.315], [10.765, 6.215, 0.315], [1.538, 0.888, 0.315], [3.076, 3.552, 0.315], [4.614, 6.215, 0.315], [4.614, 0.888, 0.315], [6.152, 3.552, 0.315], [7.69, 6.215, 0.315], [7.69, 0.888, 2.203], [9.227, 3.552, 2.203], [10.765, 6.215, 2.203], [1.538, 0.888, 2.203], [3.076, 3.552, 2.203], [4.614, 6.215, 2.203], [4.614, 0.888, 2.203], [6.152, 3.552, 2.203], [7.69, 6.215, 2.203], [6.152, 1.776, 2.826], [7.69, 4.44, 2.826], [9.227, 7.103, 2.826], [9.227, 1.776, 2.826], [10.765, 4.44, 2.826], [12.303, 7.103, 2.826], [3.076, 1.776, 2.826], [4.614, 4.44, 2.826], [6.152, 7.103, 2.826], [6.142, 1.774, 4.724], [7.679, 4.438, 4.725], [9.217, 7.104, 4.723], [9.222, 1.77, 4.72], [10.759, 4.436, 4.72], [12.297, 7.099, 4.717], [3.067, 1.773, 4.723], [4.607, 4.438, 4.721], [6.145, 7.102, 4.72], [7.681, 0.88, 5.346], [9.219, 3.547, 5.343], [10.755, 6.214, 5.344], [1.53, 0.881, 5.358], [3.071, 3.548, 5.351], [4.608, 6.214, 5.35], [4.601, 0.888, 5.36], [6.139, 3.549, 5.36], [7.678, 6.216, 5.36], [7.673, 0.874, 7.231], [4.6, 6.217, 7.238], [10.748, 6.217, 7.228], [3.068, 3.546, 7.24], [9.212, 3.538, 7.225], [6.13, 3.541, 7.256], [1.522, 0.878, 7.254], [7.671, 6.22, 7.254], [4.591, 0.89, 7.255], [12.29, 5.33, 7.834], [9.206, -0.008, 7.877], [7.673, 2.646, 7.835], [10.753, 2.657, 7.843], [9.205, 5.317, 7.833], [6.134, 5.324, 7.876], [6.125, 0.001, 7.852], [4.595, 2.656, 7.901], [7.676, 7.992, 7.9], [12.261, 5.346, 9.718], [13.781, 8.004, 9.796], [7.698, 2.615, 9.718], [1.54, 2.679, 9.726], [6.079, 5.314, 9.771], [9.273, 5.3, 9.705], [10.766, 7.976, 9.751], [4.549, 2.69, 9.829], [3.057, 0.04, 9.819], [3.019, 3.591, 10.415], [4.567, 6.207, 10.462], [9.208, 3.525, 10.358], [1.494, 0.896, 10.443], [10.751, 6.208, 10.35], [6.171, 3.528, 10.406], [7.636, 0.882, 10.419], [4.608, 0.881, 10.512], [7.68, 6.231, 10.441], [5.96, 7.162, 12.112], [10.142, 2.366, 12.333], [7.75, 4.488, 11.793], [9.531, 6.949, 12.084], [6.054, 1.915, 12.077], [3.358, 4.866, 12.36], [12.464, 8.019, 12.321], [3.402, 1.12, 12.703], [5.943, 4.403, 13.741], [9.789, 4.805, 13.673], [11.51, 6.872, 14.267], [4.295, 2.795, 14.154], [-0.275, 0.58, 14.347], [7.59, 6.215, 14.233], [8.014, 2.986, 13.952], [4.738, 0.142, 14.62], [11.572, 3.97, 14.998], [7.34, 4.368, 15.966], [6.577, 1.669, 15.862], [9.69, 5.679, 16.207], [2.295, 1.134, 15.224], [4.638, 5.664, 15.659], [6.993, 6.77, 16.702], [4.156, 2.906, 16.6], [11.739, 7.23, 16.832], [9.337, 2.767, 15.877], [9.358, 0.292, 16.788], [11.119, 3.333, 17.362], [4.346, 0.332, 17.288], [5.957, 3.95, 17.892], [6.292, 1.28, 18.548], [8.065, 5.205, 18.284], [2.042, 0.829, 18.169], [3.429, 5.19, 18.099], [3.874, 2.714, 19.353], [5.97, 6.346, 19.753], [8.681, 2.492, 18.643], [10.459, 6.621, 19.302], [8.324, -0.301, 18.931], [10.736, 3.971, 19.689], [3.594, -0.04, 19.934], [6.498, 3.425, 20.305]]}}], "notes_on_the_results": {"notes": ["the search could add or remove atoms at the chemical potentials given, as if from a reservoir, and the interface energy includes what that gained; had the two crystals been their only source, with pure elements left over, the same cells would give 1.71 J/m², or less if those elements reacted in turn", "in cell 2 the thin contact has sheared, changed its structure or lost its order, as most atoms in its middle have left its crystal's sites, and the interface energy includes what that gained"]}, "run_times": ["structure search with the learned potential PET-MAD, 2 runs (183 to 219 atoms): 782 to 793 s each on 16 vCPUs (AMD EPYC).", "r²SCAN relaxation in our DFT code, 2 runs (183 to 219 atoms): 261 to 572 s each on 16 vCPUs (AMD EPYC).", "r²SCAN single point in our DFT code (183 atoms): 864 s on 16 vCPUs (AMD EPYC).", "r²SCAN single point in our DFT code (219 atoms): 299 s on 16 vCPUs (AMD EPYC).", "structure search with the learned potential PET-MAD, 2 runs (182 to 216 atoms): 881 to 1,447 s each on 16 vCPUs (AMD EPYC, Intel Xeon)."]}